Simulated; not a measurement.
{"series": "Knocking the modifier's own atom off bare Ge(100), with buckled dimers (p(2×2)), along the normal (6 in the cell, or 4.7 per nm²)", "what_changes": "the modifier, and with it the site", "about": "These values are gathered from the members' own records, and the series may have further members that aren't given here. A pair of members is compared in the methods that have both. The methods disagree on it if two put it in opposite orders, each by more than any stated margin, and it's otherwise too close to tell if one is within that margin. Signs are counted likewise. A percentage is null where the mean size is within the margin. Agreement between methods doesn't show that they're right.", "quantities": [{"quantity": "the least kick that takes it off, in eV", "methods_and_checks": ["Molecular dynamics in r²SCAN in VASP, on few k-points, with each threshold found to within 3%. Where surfaces are compared, each has one site, chosen for its few bonds to the host, and beside a foreign atom if any is. It needn't be the easiest site. A group's atoms all get the same velocity, and the threshold for a recoil of just one of them could be quite different. A sample was searched again in other functionals. Three thresholds in r²SCAN were checked against electron-beam damage. A threshold's largest part is the energy to free an atom, which was checked by 24 elements' cohesive energies, without zero-point or spin–orbit terms. In r²SCAN those are a mean of 0.36 eV (6%) off, and the differences between elements 0.51 eV (25%), of which 94% have the right sign. The three thresholds meet the marks that were set beforehand, but those differences miss theirs, of 20%, so a comparison between elemental solids is rough."], "members": [{"member": "added Br: Br from atom 76, with 1 bond to Ge", "r²SCAN": 3.59}, {"member": "added Cl: Cl from atom 74, with 1 bond to Ge", "r²SCAN": 3.97}, {"member": "added F: F from atom 74, with 1 bond to Ge", "r²SCAN": 5.1}]}, {"quantity": "the frozen removal energy, in eV", "methods_and_checks": ["In VASP, on few k-points. The energy to take the kicked atoms far away with every atom frozen, theirs and the slab's, as single points on the r²SCAN structure. The slab and the free atoms are each neutral, and each the lowest that a few starting spins led to. The other methods start from r²SCAN's electronic states, and only rVV10 has long-range dispersion. Nothing relaxes, so it's more than a desorption energy. It can't be measured."], "members": [{"member": "added Br: Br from atom 76, with 1 bond to Ge", "r²SCAN": 3.05, "r²SCAN+rVV10": 3.19, "PBEsol": 3.23, "RPBE": 2.68, "HSE06": 2.99}, {"member": "added Cl: Cl from atom 74, with 1 bond to Ge", "r²SCAN": 3.54, "r²SCAN+rVV10": 3.65, "PBEsol": 3.79, "RPBE": 3.28, "HSE06": 3.53}, {"member": "added F: F from atom 74, with 1 bond to Ge", "r²SCAN": 4.7, "r²SCAN+rVV10": 4.73, "PBEsol": 5.07, "RPBE": 4.51, "HSE06": 4.56}], "agreement": {"margin": 0.1, "all methods": {"on_each_member's_sign": {"agree": 3, "disagree": 0}, "on_each_pair's_order": {"agree": 3, "disagree": 0}}, "r²SCAN+rVV10 against r²SCAN": {"on_each_member's_sign": {"agree": 3, "disagree": 0}, "on_each_pair's_order": {"agree": 3, "disagree": 0}, "mean_difference": 0.0933, "mean_absolute_difference_as_percent_of_the_mean_size": 2.5, "mean_absolute_difference_in_changes_between_members_as_percent_of_their_mean_size": 6.7}, "PBEsol against r²SCAN": {"on_each_member's_sign": {"agree": 3, "disagree": 0}, "on_each_pair's_order": {"agree": 3, "disagree": 0}, "mean_difference": 0.267, "mean_absolute_difference_as_percent_of_the_mean_size": 7.1, "mean_absolute_difference_in_changes_between_members_as_percent_of_their_mean_size": 11.5}, "RPBE against r²SCAN": {"on_each_member's_sign": {"agree": 3, "disagree": 0}, "on_each_pair's_order": {"agree": 3, "disagree": 0}, "mean_difference": -0.273, "mean_absolute_difference_as_percent_of_the_mean_size": 7.3, "mean_absolute_difference_in_changes_between_members_as_percent_of_their_mean_size": 10.9}, "HSE06 against r²SCAN": {"on_each_member's_sign": {"agree": 3, "disagree": 0}, "on_each_pair's_order": {"agree": 3, "disagree": 0}, "mean_difference": -0.07, "mean_absolute_difference_as_percent_of_the_mean_size": 1.9, "mean_absolute_difference_in_changes_between_members_as_percent_of_their_mean_size": 7.9}}}]}